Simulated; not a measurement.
{"formula": "SbSeI", "space_group": "Pnma", "property": "the optical frequencies, with the atoms that move in each", "method": {"name": "lattice dynamics at Γ, starting from the crystal as relaxed in PBE", "program": "our DFT code", "run_in": "PBE", "as_run": ["Our DFT code calculated the vibrations at Γ by perturbation theory in PBE, for the relaxed crystal."], "in_general": "The harmonic frequencies at the zone centre of the primitive cell are calculated in the ground state's own method and magnetic order, for a metal or an insulator. They leave out the longitudinal shift, anharmonicity and the rest of the zone, so they can't show that a crystal is stable. Against 15 or more crystals' measurements, r²SCAN's and HSE06's highest frequency was typically 2 or 3% off, more if soft. Our DFT code gives the force constants, or VASP the forces on displaced atoms, from which our own scripts take them. The scripts impose the crystal's symmetry and the acoustic sum rule, and find the modes."}, "notes": ["Our DFT code calculated the vibrations at Γ by perturbation theory in PBE, for the relaxed crystal."], "caution": "Some of these results are doubtful; see the notes after them.", "values": {"lowest_optical_vibration_at_Γ_in_cm⁻¹": 8, "highest_vibration_at_Γ_without_the_longitudinal_shift_in_cm⁻¹": 211}, "structure": {"cell": {"a": 9.069, "b": 4.182, "c": 11.433}, "sites": [["Sb", "4c", 0.0962, 0.25, 0.1273], ["Se", "4c", 0.3318, 0.25, 0.4693], ["I", "4c", 0.0397, 0.25, 0.6957]], "relaxed_in": "PBE", "starting_structure": "a measured one from the Crystallography Open Database"}, "notes_on_the_results": {"notes": ["Optical vibrations at Γ in cm⁻¹, each with the element that has the largest share of its kinetic energy: 8 (47% Sb), 23 (47% I), 28 (80% I), 31 (53% Sb), 32 (71% I), 39 (53% Sb), 47 (98% Sb), 48 (86% I), 50 (78% Sb), 51 (59% I), 51 (66% I), 53 (54% I), 53 (55% I), 58 (95% I), 64 (79% I), 85 (47% Sb), 93 (52% Sb), 97 (56% I), 100 (59% I), 112 (38% Se), 115 (76% Se), 116 (78% Se), 117 (45% Se), 124 (95% Se), 126 (95% Se), 159 (57% Se), 169 (59% Se), 172 (53% Se), 173 (55% Sb), 201 (68% Se), 204 (69% Se), 208 (57% Se), 211 (59% Se). In a polar crystal these are the transverse frequencies.", "The lowest frequency is too near zero to tell whether the crystal would distort, since for such a vibration a real one under 20 cm⁻¹ can't be told from an imaginary one.", "Each element's frequency in cm⁻¹, if one of its atoms moved in every primitive cell, all in step, with the other atoms held, as a root mean square over sites and directions: Sb 110, Se 141 and I 64. The root mean square of all the frequencies at Γ, with the three acoustic ones as zero, is 110 cm⁻¹."], "on_the_method": {"caveats": ["The lowest frequency is too near zero to tell whether the crystal would distort, since for such a vibration a real one under 20 cm⁻¹ can't be told from an imaginary one."]}}, "run_times": {"this_calculation": ["Our DFT code, PBE DFPT Γ-point phonons with their ground state, 2 runs (12 atoms): 1.7 min (60 k-points) and 8.3 min (216 k-points) on 16 vCPUs."]}}